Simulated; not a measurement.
{"molecule": "SnCl(OMe)", "what": "The cross section and rate for the ionisation of chloro(methoxo)tin by electrons, with its polarisability, in the gas", "formula": "CH3ClOSn", "ligands": {"OMe": "methoxo"}, "about": "Each species is calculated as one molecule in vacuum, in its lowest form found. Molecules are chosen to fill series, and some have never been made.", "series": ["The ions of MCl(OMe), in the gas", "The ions of Sn(OMe)X, in the gas", "The ions of SnClX, in the gas", "The ions of SnClₙ(OMe), in the gas", "The ions of SnCl₂₋ₙ(OMe)ₙ, in the gas"], "method": {"structure": "The lowest form found of the neutral, a singlet, from starts that the learned potential OrbMol-v2 proposed. It was relaxed in ωB97X-D3(BJ), in PySCF.", "cross_section": "The binary-encounter-Bethe (BEB) model of Kim and Rudd (Phys. Rev. A 50, 3954), a formula with no fitted constant, on the binding and kinetic energies of Hartree–Fock orbitals from PySCF 2.15.1. Those are in def2-TZVP. The level with the largest share (80%) of the orbital that ωB97X-D3(BJ)'s ion lacks is moved to ωB97M-V's vertical ionisation energy, as is any that lies above that, and the others keep Hartree–Fock's energies, which are often too deep. The rates depend strongly on those levels, so they're rougher than the peak. It's the total over all the ions that a collision gives, but leaves out excitation followed by autoionisation. Orbitals of like energies are listed together. Atoms beyond Ne have that basis uncontracted, and SBKJC core potentials, after Huo and Kim (Chem. Phys. Lett. 319, 576). Ionisation from those cores is left out.", "on_G₀W₀'s_levels": "The same sum, on ωB97X-D3(BJ)'s orbitals in that basis, with their binding energies from PySCF's G₀W₀ (density-fitted, by analytic continuation), and with no level moved. Each estimates a band of the photoelectron spectrum, without spin–orbit coupling, though beyond about 20 eV a real band often breaks up into satellites. Levels that DFT puts deeper than 40 eV only keep DFT's energies, and are marked so. A level's make-up is Löwdin's, in the free atoms' orbitals.", "dipole_and_polarisability": "ωB97M-V without its VV10 term, in PySCF, with all electrons in x2c-TZVPPall and diffuse functions. The polarisability is the electronic part alone, from the dipole in small static fields."}, "checks_against_measurements": ["On 13 measured peak cross sections of main-group molecules (etchants, CO2 and halides of Si, Ga, Ge and Sn), BEB on Hartree–Fock's levels is off by a mean of 1.54 Å² (20.6%), and it misses the limits that were set beforehand (20% in values, 50% in their differences, and 85% of those with the right sign). Its mean signed error is -9.8%, and its largest is 3.71 Å². Its differences between related molecules are 38% off, and 10 of the 11 that are clearly not zero have the right sign. On those 13, BEB on G₀W₀'s levels is off by 22.7%, and misses the limits too. On 7 more (alcohols, oxides of nitrogen and C2H2), which are too few to judge, the two are off by 12.5% and 20.6%, or 16.1% and 19.5% with a rough value for SiMe4.", "The rates, and the cross sections away from the peak, aren't checked.", "On 240 measured photoelectron bands up to 20 eV, of 50 small closed-shell molecules with no metal (matched in order), G₀W₀ is off by a mean of 0.24 eV (1.6%) and at most 1.0 eV, which passes the limit of 3% that was set beforehand. On 58 measured first bands of closed shells, many with heavy atoms, G₀W₀ is off by a mean of 0.15 eV (1.3%) and at most 0.5 eV, which passes the limit of 3% that was set beforehand. Radicals' aren't checked.", "On 16 measured polarisabilities (of hydrides, halides, three metallocenes and OsO4), ωB97M-V is off by a mean of 0.31 Å³ (3.6%), which passes the limit of 6% that was set beforehand, as do its trends. It had no case like this one, so this counts as unchecked."], "vertical_ionisation_energy_eV": {"ωB97M-V": 10.01, "PBE0-D3(BJ)": 9.78, "r²SCAN-D4": 9.65, "B2GP-PLYP-D3(BJ)": 10.0, "CCSD(T)": 10.12}, "Hartree–Fock_orbitals_[binding_eV,kinetic_eV,electrons]": [[10.2, 18.6, 2, "moved to the ionisation energy"], [11.8, 46.1, 2], [12.1, 47.4, 2], [12.3, 24.1, 4], [14.8, 26.3, 2], [16.3, 37.9, 2], [16.5, 33.5, 2], [18.0, 33.8, 2], [24.6, 41.2, 2], [28.7, 14.2, 2], [35.6, 69.2, 2], [306.5, 436.0, 2], [558.9, 794.5, 2]], "BEB_cross_section_Å²": {"12 eV": 0.371, "15 eV": 1.8, "20 eV": 4.41, "30 eV": 7.95, "50 eV": 10.7, "70 eV": 11.2, "100 eV": 10.8, "200 eV": 8.43, "500 eV": 4.89, "1000 eV": 2.94}, "its_peak": {"eV": 70, "Å²": 11.2}, "BEB_rate_coefficient_for_Maxwellian_electrons_m³_per_s": {"kT = 2 eV": {"value": 2.7e-16, "with_the_methods'_highest_and_lowest_ionisation_energies": [2.6e-16, 3.1e-16]}, "kT = 3 eV": {"value": 2.3e-15, "with_the_methods'_highest_and_lowest_ionisation_energies": [2.3e-15, 2.6e-15]}, "kT = 5 eV": {"value": 1.6e-14, "with_the_methods'_highest_and_lowest_ionisation_energies": [1.5e-14, 1.6e-14]}, "kT = 10 eV": {"value": 8e-14, "with_the_methods'_highest_and_lowest_ionisation_energies": [8e-14, 8.2e-14]}}, "on_G₀W₀'s_levels": {"G₀W₀_levels_[binding_eV,kinetic_eV,electrons,make-up]": [[10.1, 23.6, 2, "32% Sn 5s, 25% Cl 3p"], [10.6, 50.0, 2, "64% O 2p"], [11.0, 48.6, 2, "55% O 2p"], [11.5, 22.8, 4, "88% Cl 3p"], [14.0, 29.9, 2, "39% Cl 3p"], [15.2, 33.5, 4, "46% C 2p, 25% O 2p"], [16.6, 31.6, 2, "33% O 2p, 27% Sn 5s"], [22.0, 42.7, 2, "36% C 2s, 31% H 1s"], [24.1, 14.3, 2, "88% Cl 3s"], [30.1, 69.3, 2, "66% O 2s"], [280.5, 435.6, 2, "99% C 1s", "DFT's"], [522.6, 793.9, 2, "100% O 1s", "DFT's"]], "BEB_cross_section_Å²": {"12 eV": 0.609, "15 eV": 2.3, "20 eV": 5.29, "30 eV": 9.18, "50 eV": 12.1, "70 eV": 12.5, "100 eV": 12.0, "200 eV": 9.31, "500 eV": 5.36, "1000 eV": 3.22}, "its_peak": {"eV": 68, "Å²": 12.5}, "BEB_rate_coefficient_for_Maxwellian_electrons_m³_per_s": {"kT = 2 eV": 3.5e-16, "kT = 3 eV": 2.9e-15, "kT = 5 eV": 1.9e-14, "kT = 10 eV": 9.4e-14}, "agreement": "Its first level, at 10.13 eV, is 1% above ωB97M-V's vertical ionisation energy without its spin–orbit shift. Its peak is 12% above that on Hartree–Fock's levels, and its rate at kT = 3 eV is 25% above theirs."}, "in_ωB97M-V": {"dipole_moment_D": 1.82, "mean_polarisability_Å³": 10.7}, "atoms_in_ωB97X-D3(BJ)_Å": "Sn 0.000 0.000 0.000; Cl 2.066 -0.955 -0.677; C 1.665 0.209 2.576; O 0.467 0.410 1.850; H 2.035 1.174 2.938; H 2.444 -0.260 1.968; H 1.463 -0.429 3.442", "run_times": ["ωB97X-D3(BJ) relaxations of a neutral species, with its vibrations, and its single points in four functionals and with spin–orbit coupling, and its ions at that structure, its Hartree–Fock orbitals and its dipole in small fields, in PySCF (7 atoms): 621 s on 4 vCPUs (AMD EPYC).", "ωB97X-D3(BJ) single points of a neutral and its cation, with the neutral's Hartree–Fock orbitals and G0W0 levels, in PySCF (7 atoms): 67 s on 4 vCPUs (Intel Xeon)."]}